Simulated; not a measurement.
{"formula": "Sr3Au2", "space_group": "R-3", "property": "pair of antisites", "of": {"defect": "Au and Sr on each other's sites", "charge": 0}, "method": {"name": "r²SCAN supercell, relaxed in a fixed cell", "program": "dft", "known_error": "It wasn't checked against measurement; in our tests larger cells changed it by up to 0.52 eV, and may change it by more where the two atoms aren't neighbours or leave their sites."}, "notes": ["Two nearby atoms of unlike elements, from among Au and Sr, were exchanged in a supercell of 60 atoms that repeats every 12.7 Å, and all atoms were relaxed in the fixed cell.", "An element's sites are numbered in the order in which the structure lists them.", "The values leave out spin–orbit coupling."], "structure": {"cell": {"a": 9.653, "c": 18.552}, "sites": [["Sr", "3a", 0, 0, 0], ["Sr", "6c", 0, 0, 0.2006], ["Sr", "18f", 0.0115, 0.2624, 0.5931], ["Au", "18f", 0.0239, 0.6115, 0.5673]], "relaxed_in": "r²SCAN", "starting_structure": "a measured one from the Crystallography Open Database"}, "values": {"energy_to_exchange_two_nearby_atoms_eV": 1.84}, "ground_state": {"method": "r²SCAN", "program": "dft", "energy_above_hull_meV_per_atom": 0, "magnetic_order": "none"}, "notes_on_the_results": {"notes": ["The cheapest pair that stays exchanged is Au–Sr1 (3.32 Å), whose exchange takes 1.84 eV.", "The mean distance to the atoms that were nearest to each site goes from 3.27 to 3.72 Å with Sr on Au's site (2 Au and 6 Sr, which end at 2.94 to 4.58 Å) and from 3.32 to 3.32 Å with Au on Sr1's site (1 Sr and 5 Au, which end at 2.85 to 4.08 Å). Those atoms are each site's nearest before the swap, and needn't be so afterwards. The distances that shorten by 0.4 Å or more, to under 3.6 Å, are 1 Au–Sr from 3.82 to 3.02 Å, 1 Au–Sr from 4.60 to 3.18 Å, 1 Au–Sr from 3.65 to 3.21 Å, 2 Au–Sr from 3.82 to 3.30 Å, 1 Au–Sr from 4.60 to 3.33 Å and 1 Au–Au from 3.32 to 2.85 Å. In all, 1 Au and 3 Sr move by 0.6 to 1.4 Å.", "A learned potential (PET-OMat) gave DFT its first guesses, and found no other low minimum by pushing the atoms around this pair, leaving aside any in which it goes back. Also relaxed: Au–Sr3 (5.62 Å), 1.88 eV higher; Au–Sr3 (6.10 Å), 1.97 eV higher. Au–Sr3 (3.65 Å), Au–Sr3 (3.31 Å), Au–Sr2 (3.20 Å), Au–Sr3 (3.21 Å), Au–Sr3 (3.30 Å), Au–Sr3 (3.35 Å) and Au–Sr2 (3.34 Å) don't count, since on relaxing one of the two atoms goes back to its own site. But the exchange of Au–Sr3 (3.65 Å) then leaves another defect, with an atom of Au 4.0 Å from the nearest Au site. That takes only about 0.5 eV, on the relaxation's k-points and with no further check, so the crystal may disorder more easily than its swap suggests. Further pairs were relaxed only with that potential, which can't rule out Au–Sr2 (6.21 Å), Au–Sr2 (6.65 Å), Au–Sr2 (5.79 Å) and 8 more."]}, "run_times": {"this_property": ["The learned potential PET-OMat, relaxations of a supercell with an antisite pair, 2 runs (60 atoms): 69 s (8 defect positions) and 2.5 min (13 defect positions) on 16 vCPUs (AMD EPYC).", "r²SCAN relaxation in a fixed cell, 13 runs (60 atoms, 3×3×3 k-mesh): from 3.5 min (5 steps) to 10 min (12 steps) on 16 vCPUs (AMD EPYC), summing to 96 min.", "r²SCAN single point, 5 runs: from 9 s (15 atoms, 108 k-points) to 5.5 min (60 atoms, 100 k-points) on 16 vCPUs (AMD EPYC), summing to 16 min.", "Together these used 31 vCPU-hours.", "Its runs, timed or not, include those on the perfect crystal."]}}